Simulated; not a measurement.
{"formula": "LaPdCuZn", "space_group": "R3m", "property": "relaxed structure and formation energy", "method": {"name": "r²SCAN", "program": "dft", "known_error": "On alloys and other crystals with few anions or none in our tests, it missed measured formation enthalpies by 0.05 eV per atom and volumes by 1.5% on average. Its competing phases and elements may have used any of our builds. Put on one zero, their energies agreed within 0.13 meV per atom in nine of ten, but about one magnetic run in fifty ended in another state."}, "notes": ["A learned potential took the relaxation's first steps, and DFT finished it. No distortion of lower symmetry was looked for, except any that an order of spins or orbitals brings, so the crystal may be unstable against one.", "The hull is built from a list of measured and predicted phases of these elements, in the same method. Most of those were relaxed by a learned potential and then loosely by DFT, which in a few left the potential's cell as it was.", "In our tests the cohesive energies of 22 transition metals missed by 0.4 eV per atom on average, and a compound carries its elements' errors in proportion.", "The states at the Fermi level are averaged over about 0.1 eV.", "The formation energy is relative to double hcp La, fcc Pd (ferromagnetic in r²SCAN, unlike the real metal; the moments lower that metal by about 10 meV per Pd atom), fcc Cu and hcp Zn.", "Our list of phases has no other structure of this formula, so none was compared."], "values": {"formation_energy_eV_per_atom": -0.505, "energy_above_hull_meV_per_atom": 44, "cohesive_energy_eV_per_atom": 3.85, "band_gap_eV": 0.0, "states_at_fermi_level_per_eV_per_atom": 0.56, "unenhanced_sommerfeld_coefficient_mJ_per_K2_per_mol_of_atoms": 1.33, "density_g_per_cm3": 7.75, "volume_Å3_per_atom": 20.05, "magnetic_order": "none", "dimensions_of_bonding": 3, "is_polar": true, "nearest_neighbours_Å": {"Cu–Zn": 2.56, "Pd–Zn": 2.58, "La–Cu": 2.96}, "neighbours": {"La": "4 Cu (1 at 2.96 and 3 at 3.17 Å), 4 Pd (1 at 3.01 and 3 at 3.13 Å) and 6 Zn (3 at 3.49 and 3 at 3.52 Å)", "Pd": "3 Zn at 2.58 Å, 3 Cu at 2.74 Å and 4 La (1 at 3.01 and 3 at 3.13 Å)", "Cu": "3 Zn at 2.56 Å, 3 Pd at 2.74 Å and 4 La (1 at 2.96 and 3 at 3.17 Å)", "Zn": "3 Cu at 2.56 Å, 3 Pd at 2.58 Å and 6 La (3 at 3.49 and 3 at 3.52 Å) [distorted icosahedron]"}, "lowest_mixture_of_other_formulas": [{"formula": "LaPdZn", "space_group": "Pnma", "share_of_atoms": 0.375, "formation_energy_eV_per_atom": -0.723, "structure_is_from": "the Materials Project"}, {"formula": "LaPdCu4", "space_group": "Cmmm", "share_of_atoms": 0.321, "formation_energy_eV_per_atom": -0.319, "structure_is_from": "our own calculations"}, {"formula": "La3Pd4Zn4", "space_group": "Immm", "share_of_atoms": 0.196, "formation_energy_eV_per_atom": -0.721, "structure_is_from": "the Materials Project"}, {"formula": "LaCu2Zn3", "space_group": "P6/mmm", "share_of_atoms": 0.107, "formation_energy_eV_per_atom": -0.313, "structure_is_by_analogy": true}], "energy_above_that_mixture_meV_per_atom": 44}, "structure": {"cell": {"a": 4.356, "c": 14.639}, "sites": [["La", "3a", 0, 0, 0], ["Pd", "3a", 0, 0, 0.2056], ["Cu", "3a", 0, 0, 0.798], ["Zn", "3a", 0, 0, 0.4984]], "relaxed_in": "r²SCAN", "before_relaxation": {"source": "a calculated one from the Alexandria database", "space_group": "R3m", "cell": {"a": 4.421, "c": 14.493}, "sites": [["La", "3a", 0, 0, 0], ["Pd", "3a", 0, 0, 0.2075], ["Cu", "3a", 0, 0, 0.7959], ["Zn", "3a", 0, 0, 0.499]]}}, "notes_on_the_results": {"notes": ["No lower state came from starting with parallel or opposed spins."]}, "run_times": {"relaxation_and_ground_state": ["The learned potential PET-MAD, first guess at the structure, which DFT may not use (4 atoms): 10 s on 4 vCPUs (Intel Xeon).", "r²SCAN single point, 8 runs: from 6 s (4 atoms, 448 k-points, light settings) to 31 s (8 atoms, 224 k-points, spin-polarised, light settings) on 4 vCPUs, summing to 2.0 min.", "r²SCAN single point (8 atoms, 256 k-points, spin-polarised, light settings): 31 s on 16 vCPUs (Intel Xeon).", "r²SCAN relaxation (4 atoms, 675 k-points, 6 steps): 20 s on 4 vCPUs (AMD EPYC).", "r²SCAN relaxation (4 atoms, 2,700 k-points, 5 steps): 15 s on 16 vCPUs (AMD EPYC).", "r²SCAN single point with band energies (4 atoms, 675 k-points, bands at 292 k-points): 54 s on 4 vCPUs (Intel Xeon).", "Together these used 26 vCPU-minutes."]}}